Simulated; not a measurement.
{"formula": "Na2YNpO6", "space_group": "P2_1/c", "property": "spin–orbit splittings at the band edges", "method": {"name": "r²SCAN with spin–orbit coupling", "program": "dft", "known_error": "In our tests on 11 semiconductors with no atom heavier than tellurium, r²SCAN's split-off energies were typically 5% under the measured ones (in Carrier and Wei, arXiv:cond-mat/0403409), while its gaps are usually too narrow, and its spin splittings have had only one test against measurement (Sakano et al., arXiv:1205.3005)."}, "notes": ["The bands, and so the gap, were made self-consistent with spin–orbit coupling, with no atom moved.", "The crystal has an inversion, which with time reversal keeps every level twofold, so no band's spins are split.", "Coordinates of k are in the reciprocal axes of the conventional cell.", "The remaining notes are on the crystal's structure and ground state.", "Where empty 5f levels set the gap, that in r²SCAN can be far narrower than a hybrid functional's, and we haven't tested it against measurement.", "With spin–orbit coupling a gap in r²SCAN is usually too narrow, so it needn't be nearer the real one than the gap without."], "values": {"r²SCAN_gap_without_the_coupling_eV": 1.44, "r²SCAN_gap_with_the_coupling_eV": 1.11, "valence_top_at": "Γ", "conduction_bottom_at": "zone-boundary point k = (0, 0.5, 0.5)", "valence_spin_splitting_meV": 0, "valence_spin_splitting_coefficient_α_eV_Å": 0, "conduction_spin_splitting_meV": 0, "conduction_spin_splitting_coefficient_α_eV_Å": 0}, "structure": {"cell": {"a": 5.691, "b": 5.854, "c": 9.959, "beta": 124.85}, "sites": [["Na", "4e", 0.2392, 0.0418, 0.7481], ["Y", "2a", 0, 0, 0], ["Np", "2d", 0.5, 0, 0.5], ["O", "4e", 0.1619, 0.1852, 0.4497], ["O", "4e", 0.2625, 0.7148, 0.443], ["O", "4e", 0.3667, 0.0397, 0.2651]], "relaxed_in": "r²SCAN", "starting_structure": "a calculated one from the Alexandria database"}, "ground_state": {"method": "r²SCAN", "program": "dft", "energy_above_hull_meV_per_atom": 42, "magnetic_order": "none"}, "notes_on_the_results": {"notes": ["Without the coupling, neither edge is a threefold level that lies clear of the other bands, so no split-off energy is given."]}, "run_times": {"this_property": ["r²SCAN+SOC single point with band energies (20 atoms, 36 k-points, with a search for the band edges over many further k-points): 4.2 min on 16 vCPUs (AMD EPYC)."]}}